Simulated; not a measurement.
{"formula": "La2Pd4AuP3", "space_group": "P-4m2", "property": "Bader charges", "method": {"name": "r²SCAN, with Bader's analysis of the density", "program": "our DFT code", "known_error": "In our tests on over 100 crystals, our DFT code's and VASP's mean charges of an element differed by 0.01 e in the median, and by about 0.3 e at most, in perchlorates, where our DFT code's match a calculation with all the electrons."}, "notes": ["Sites are numbered by element in the order of the structure's list, and are given only where an element's atoms differ by 0.05 e or more.", "A Bader charge is not an oxidation state: in a salt it's usually smaller, and in an alloy it also counts how the atoms share the space.", "Our own script averages the atoms' charges, and gives any maximum of the density on a bond between two like atoms of a non-metal or metalloid to those atoms.", "Electrons between the atoms, as in an electride, count as an atom's unless the density has a maximum there.", "The values leave out spin–orbit coupling."], "structure": {"cell": {"a": 4.275, "c": 10.227}, "sites": [["La", "2g", 0, 0.5, 0.2457], ["Pd", "1a", 0, 0, 0], ["Pd", "1b", 0.5, 0.5, 0], ["Pd", "2g", 0, 0.5, 0.6477], ["Au", "1c", 0.5, 0.5, 0.5], ["P", "1d", 0, 0, 0.5], ["P", "2g", 0, 0.5, 0.8745]], "relaxed_in": "r²SCAN", "starting_structure": "a calculated one from the Alexandria database"}, "values": {"mean_charges_e": {"La": 1.68, "Pd": -0.34, "Au": -0.44, "P": -0.52}, "charges_of_unlike_sites_e": {"Pd1": -0.28, "Pd2": -0.28, "Pd3": -0.4}, "mean_basin_volumes_Å3": {"La": 20.7, "Pd": 17.8, "Au": 20.4, "P": 17.9}}, "ground_state": {"method": "r²SCAN", "program": "our DFT code", "energy_above_hull_meV_per_atom": 133, "magnetic_order": "none"}, "run_times": {"this_property": ["Our DFT code, r²SCAN single point with Bader charges (10 atoms, 486 k-points): 85 s on 4 vCPUs (Intel Xeon)."]}}